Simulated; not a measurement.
{"formula": "Bi5Cu2O12", "space_group": "C2/m", "property": "Bader charges", "method": {"name": "r²SCAN+U (U = 3 eV on Cu), with Bader's analysis of the density", "program": "our DFT code", "known_error": "In our tests on over 100 crystals, our DFT code's and VASP's mean charges of an element differed by 0.01 e in the median, and by about 0.3 e at most, in perchlorates, where our DFT code's match a calculation with all the electrons."}, "notes": ["Sites are numbered by element in the order of the structure's list, and are given only where an element's atoms differ by 0.05 e or more.", "A Bader charge is not an oxidation state: in a salt it's usually smaller, and in an alloy it also counts how the atoms share the space.", "Our own script averages the atoms' charges, and gives any maximum of the density on a bond between two like atoms of a non-metal or metalloid to those atoms.", "Electrons between the atoms, as in an electride, count as an atom's unless the density has a maximum there.", "The values leave out spin–orbit coupling.", "The remaining notes are on the crystal's structure and ground state.", "r²SCAN+U can choose the wrong magnetic order, or give one to a crystal that really has none."], "caution": "The crystal's structure or ground state is in some doubt; see the notes after the results.", "structure": {"cell": {"a": 12.525, "b": 6.037, "c": 7.058, "beta": 107.58}, "sites": [["Bi", "2a", 0, 0, 0], ["Bi", "4i", 0.3142, 0, 0.6588], ["Bi", "4i", 0.3159, 0, 0.1505], ["Cu", "4h", 0, 0.2402, 0.5], ["O", "4i", 0.0015, 0, 0.6934], ["O", "4i", 0.5008, 0, 0.6861], ["O", "8j", 0.1313, 0.2384, 0.0701], ["O", "8j", 0.1651, 0.2678, 0.5873]], "relaxed_in": "r²SCAN+U (U = 3 eV on Cu)", "starting_structure": "a calculated one from the Alexandria database"}, "values": {"mean_charges_e": {"Bi": 2.14, "Cu": 1.42, "O": -1.13}, "charges_of_unlike_sites_e": {"Bi1": 2.55, "Bi2": 2.1, "Bi3": 1.99, "O1": -1.06, "O2": -1.11, "O3": -1.16, "O4": -1.14}, "mean_basin_volumes_Å3": {"Bi": 16.2, "Cu": 7.8, "O": 13.1}}, "ground_state": {"method": "r²SCAN+U", "program": "our DFT code", "energy_above_hull_meV_per_atom": 107, "magnetic_order": "ferromagnetic"}, "notes_on_the_results": {"notes": ["The remaining notes are on the crystal's structure and ground state.", "The crystal comes out as a metal with its U, which suits insulators: a U favours moments, and an order of charges or orbitals that would open a gap can be missed."]}, "run_times": {"this_property": ["Our DFT code, r²SCAN+U single point with Bader charges (19 atoms, 384 k-points, spin-polarised): 76 s on 16 vCPUs (AMD EPYC)."]}}